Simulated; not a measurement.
{"material": "Pm-3m LaPb₃(110) on P4/mmm BaNb₄O₆(001)", "family": "joints between two conductors", "design": {"substrate": "BaNb4O6", "film": "LaPb3", "fit": 1}, "method": "One abrupt interface between two stoichiometric slabs in vacuum, at 0 K, with the film strained to the substrate. Indices are on the axes of each space group's standard setting. Each crystal was relaxed beforehand in r²SCAN+rVV10 in VASP. The learned potential PET-MAD ranked its faces and endings, and with D3 chose the arrangement, and but for magnetic metals and some other magnets set the film's thinning and inner displacements and each slab's far face, which DFT holds as they are. r²SCAN+rVV10 in our DFT code (PAW, 480 eV, dipole correction) relaxed up to 6 Å on each side of the interface, and the same atoms of each slab alone, for up to three pairs of endings. The values are those of the pair with the highest work of separation less the cost of its two cuts, which is the potential's less what the bare slabs gain in DFT.", "check_against_measurements": {"summary": "The works were compared with published values for 30 pairs. The 6 pairs of solid elements, whose values rest on estimated surface energies, were 0.27 J/m² off (root mean square), but the 24 of a metal on a carbide, nitride or boride, mostly measured as liquid drops and then raised by 28% (the median by which the solid metals' calculated surface energies exceed their liquids' measured surface tensions), were 1.3 J/m² too high on average, and their differences hardly beat predicting none (1.15 against 1.26 J/m²). The work functions of 41 faces, nearly all of elements, were 0.31 eV off, and 0.11 eV too low on average. Works between other compounds, and the distance, are unchecked. About a fifth of the library was added after this comparison: most of its magnets, ordered alloys and semimetals, every crystal of over 24 atoms, and those with Pr, Nd or a noble gas.", "properties": {"work of separation": {"bar": "missed, with an error in a change of 1.18 J/m², against a bar of 0.45 and 1.44 for predicting no change", "least_change_taken_as_resolved": "1.45 J/m²"}, "contact potential": {"bar": "missed, with an error in a change of 0.41 eV, against a bar of 0.30 and 0.82 for predicting no change", "least_change_taken_as_resolved": "0.45 eV"}}}, "warnings": ["Nothing tests how far the two crystals would react in time, or whether this interface could be grown. Other faces, endings or oxygen contents can give very different values."], "caution": "Some of these results are doubtful; see the notes after them.", "substrate": {"formula": "BaNb4O6", "space_group": "P4/mmm", "lattice_lengths_A": [4.181, 4.181, 8.195], "face": "(001)", "cells_in_the_ending": 1, "outer_planes_before_relaxing": "NbO₂, Nb₂O at 2.1 Å", "on_the_relaxed_bare_face": "each element's outermost atom lies at a depth of 0.0 Å for O, 0.1 Å for Nb and 6.2 Å for Ba", "bare_work_function_eV": 3.15}, "film": {"formula": "LaPb3", "space_group": "Pm-3m", "lattice_lengths_A": [4.921, 4.921, 4.921], "face": "(110)", "cells_in_the_ending": 1, "outer_planes_before_relaxing": "LaPb, Pb₂ at 1.7 Å", "on_the_relaxed_bare_face": "each element's outermost atom lies at a depth of 0.0 Å for Pb and 0.4 Å for La", "note": "The lattice lengths are the unstrained crystal's, and the bare levels the strained film's.", "bare_work_function_eV": 3.29}, "fit": "3 cells of LaPb₃(110) on 6 of BaNb₄O₆(001), with [1-11] along [100], in 104.9 Å² and 180 atoms; the film is strained by +4.0% and −1.9% in the plane and −0.8% along its normal", "values": {"work_of_separation_J_per_m2": 1.51, "shortest_distance_across_A": 2.46, "contact_potential_eV": 0.14}, "standard_errors": {}, "definitions": {"work_of_separation_J_per_m2": "The energy to part the interface into two relaxed slabs, with the film still strained.", "shortest_distance_across_A": "The shortest distance between an atom of the substrate and one of the film.", "contact_potential_eV": "The film's work function less the substrate's, on the bare faces that join."}, "search": ["the learned potential PET-MAD, with D3's dispersion, relaxed 48 placings of 6 pairs of endings, and has a work of separation of 1.50 J/m² for this one", "BaNb₄O₆ ends, before relaxing and in one cell of its face, in NbO₂, Nb₂O at 2.1 Å", "LaPb₃ ends, before relaxing and in one cell of its face, in LaPb, Pb₂ at 1.7 Å"], "other_endings": ["in the same DFT with LaPb₃ ending in Pb, LaPb at 1.7 Å (the cut goes through a plane of Pb₂, and leaves it partly filled, with Pb), which ranks 0.27 J/m² behind: contact potential +0.79 eV and work of separation 1.27 J/m², with a bare work function of 3.94 eV for LaPb₃ and La–O nearest across (its joined cell's furthest atom, of Pb, moved 3.00 Å; less sure, for a rearranged joined cell)", "in the same DFT with LaPb₃ ending in Pb₂, LaPb at 1.7 Å, which ranks 0.75 J/m² behind: contact potential +0.81 eV and work of separation 0.75 J/m², with a bare work function of 3.96 eV for LaPb₃ and Pb–O nearest across (its joined cell's furthest atom, of Pb, moved 0.32 Å)"], "bonding": "shortest distance across 2.46 Å (La–O, the film's atom first); contacts within 1.17 times their covalent radii and 0.7 Å of both atoms' shortest: La–O 11.4 per nm² at 2.46–2.62 Å, Pb–Nb 4.8 per nm² at 2.90–3.43 Å", "structure": {"cell_A": [[8.362, 0.0, 0.0], [0.0, 12.543, 0.0], [0.0, 0.0, 43.2]], "symbols": "Ba O O O Nb Nb Nb O Nb O O Ba O O O Nb Nb Nb O Nb O O Ba O O O Nb Nb Nb O Nb O O Ba O O O Nb Nb Nb O Nb O O Ba O O O Nb Nb Nb O Nb O O Ba O O O Nb Nb Nb O Nb O O Ba O O O Nb Nb Nb O Nb O O Ba O O O Nb Nb Nb O Nb O O Ba O O O Nb Nb Nb O Nb O O Ba O O O Nb Nb Nb O Nb O O Ba O O O Nb Nb Nb O Nb O O Ba O O O Nb Nb Nb O Nb O O Pb Pb La Pb Pb Pb La Pb Pb Pb La Pb Pb Pb La Pb Pb Pb La Pb Pb Pb La Pb Pb Pb La Pb Pb Pb La Pb Pb Pb La Pb Pb Pb La Pb Pb Pb La Pb Pb Pb La Pb", "substrate_atoms": 132, "positions_from_the_learned_potential_A": [[0.0, 0.0, 7.4], [2.09, 2.09, 7.29], [8.36, 2.09, 9.24], [2.09, 12.54, 9.24], [2.09, 2.09, 9.33], [8.36, 2.09, 11.37], [2.09, 0.0, 11.37], [8.36, 12.54, 11.34], [2.09, 2.09, 13.38], [0.0, 2.09, 13.48], [2.09, 0.0, 13.48], [0.0, 0.0, 15.46], [2.09, 2.09, 15.46], [0.0, 2.09, 17.46], [2.08, 0.0, 17.47], [2.09, 2.1, 17.54], [0.04, 2.1, 19.58], [2.11, 0.0, 19.59], [0.0, 12.54, 19.54], [2.13, 2.12, 21.61], [0.04, 2.01, 21.7], [2.04, 12.53, 21.74], [0.0, 4.18, 7.4], [2.09, 6.27, 7.29], [8.36, 6.27, 9.24], [2.09, 4.18, 9.24], [2.09, 6.27, 9.33], [8.36, 6.27, 11.37], [2.09, 4.18, 11.37], [8.36, 4.18, 11.34], [2.09, 6.27, 13.38], [0.0, 6.27, 13.48], [2.09, 4.18, 13.48], [0.0, 4.18, 15.46], [2.09, 6.27, 15.46], [0.0, 6.26, 17.45], [2.09, 4.18, 17.46], [2.09, 6.27, 17.52], [8.33, 6.26, 19.57], [2.09, 4.14, 19.58], [0.0, 4.18, 19.58], [2.09, 6.28, 21.61], [8.33, 6.37, 21.71], [2.19, 4.19, 21.73], [0.0, 8.36, 7.4], [2.09, 10.45, 7.29], [8.36, 10.45, 9.24], [2.09, 8.36, 9.24], [2.09, 10.45, 9.33], [8.36, 10.45, 11.37], [2.09, 8.36, 11.37], [8.36, 8.36, 11.34], [2.09, 10.45, 13.38], [0.0, 10.45, 13.48], [2.09, 8.36, 13.48], [0.0, 8.36, 15.46], [2.09, 10.45, 15.46], [8.36, 10.46, 17.46], [2.08, 8.36, 17.43], [2.09, 10.46, 17.52], [0.05, 10.45, 19.56], [2.1, 8.38, 19.55], [8.35, 8.36, 19.49], [2.17, 10.41, 21.58], [8.35, 10.41, 21.74], [1.96, 8.36, 21.66], [4.18, 0.0, 7.4], [6.27, 2.09, 7.29], [4.18, 2.09, 9.24], [6.27, 12.54, 9.24], [6.27, 2.09, 9.33], [4.18, 2.09, 11.37], [6.27, 0.0, 11.37], [4.18, 12.54, 11.34], [6.27, 2.09, 13.38], [4.18, 2.09, 13.48], [6.27, 0.0, 13.48], [4.18, 0.0, 15.46], [6.27, 2.09, 15.46], [4.19, 2.09, 17.47], [6.28, 0.0, 17.44], [6.28, 2.09, 17.53], [4.16, 2.09, 19.59], [6.26, 0.01, 19.56], [4.18, 0.0, 19.54], [6.3, 2.11, 21.59], [4.2, 2.19, 21.74], [6.39, 0.0, 21.69], [4.18, 4.18, 7.4], [6.27, 6.27, 7.29], [4.18, 6.27, 9.24], [6.27, 4.18, 9.24], [6.27, 6.27, 9.33], [4.18, 6.27, 11.37], [6.27, 4.18, 11.37], [4.18, 4.18, 11.34], [6.27, 6.27, 13.38], [4.18, 6.27, 13.48], [6.27, 4.18, 13.48], [4.18, 4.18, 15.46], [6.27, 6.27, 15.46], [4.18, 6.26, 17.44], [6.27, 4.17, 17.46], [6.27, 6.27, 17.53], [4.21, 6.27, 19.56], [6.28, 4.21, 19.57], [4.18, 4.18, 19.49], [6.25, 6.28, 21.54], [4.18, 6.18, 21.68], [6.19, 4.2, 21.69], [4.18, 8.36, 7.4], [6.27, 10.45, 7.29], [4.18, 10.45, 9.24], [6.27, 8.36, 9.24], [6.27, 10.45, 9.33], [4.18, 10.45, 11.37], [6.27, 8.36, 11.37], [4.18, 8.36, 11.34], [6.27, 10.45, 13.38], [4.18, 10.45, 13.48], [6.27, 8.36, 13.48], [4.18, 8.36, 15.46], [6.27, 10.45, 15.46], [4.18, 10.46, 17.41], [6.28, 8.37, 17.43], [6.27, 10.46, 17.52], [4.15, 10.45, 19.52], [6.26, 8.31, 19.53], [4.18, 8.36, 19.5], [6.17, 10.46, 21.54], [4.16, 10.45, 21.59], [6.32, 8.36, 21.64], [2.28, 8.82, 35.9], [5.17, 6.6, 35.91], [2.33, 5.62, 34.17], [7.9, 7.71, 34.52], [5.14, 6.66, 32.56], [2.31, 8.76, 32.56], [7.9, 7.71, 30.82], [2.33, 5.62, 30.82], [2.33, 8.76, 29.09], [5.12, 6.66, 29.1], [2.4, 5.48, 27.53], [8.06, 7.9, 27.29], [5.35, 6.97, 25.36], [2.49, 9.77, 24.94], [8.25, 8.36, 23.24], [2.29, 6.58, 24.58], [5.06, 0.46, 35.9], [7.96, 10.78, 35.91], [5.11, 9.8, 34.17], [2.33, 11.89, 34.52], [7.93, 10.84, 32.56], [5.1, 0.4, 32.56], [2.33, 11.89, 30.82], [5.12, 9.8, 30.82], [5.11, 0.4, 29.09], [7.91, 10.84, 29.1], [5.01, 9.73, 27.51], [2.34, 12.0, 27.38], [7.98, 10.89, 26.01], [4.74, 0.45, 25.6], [0.05, 12.49, 23.14], [5.51, 10.19, 24.35], [7.85, 4.64, 35.9], [2.39, 2.42, 35.91], [7.9, 1.44, 34.17], [5.12, 3.53, 34.52], [2.35, 2.48, 32.56], [7.89, 4.58, 32.56], [5.12, 3.53, 30.82], [7.9, 1.44, 30.82], [7.9, 4.58, 29.09], [2.33, 2.48, 29.1], [7.93, 1.47, 27.49], [5.11, 3.6, 27.09], [1.96, 2.37, 25.19], [7.96, 5.06, 25.61], [4.23, 4.19, 23.3], [6.83, 2.43, 24.59]], "relaxed_positions_A": [[0.0, 0.0, 7.4], [2.09, 2.09, 7.29], [8.36, 2.09, 9.24], [2.09, 12.54, 9.24], [2.09, 2.09, 9.33], [8.36, 2.09, 11.37], [2.09, 0.0, 11.37], [8.36, 12.54, 11.34], [2.09, 2.09, 13.38], [0.0, 2.09, 13.48], [2.09, 0.0, 13.48], [0.0, 0.0, 15.46], [2.09, 2.09, 15.46], [0.0, 2.09, 17.47], [2.08, 0.0, 17.47], [2.09, 2.09, 17.55], [0.01, 2.1, 19.58], [2.09, 0.0, 19.58], [0.01, 12.54, 19.6], [2.1, 2.11, 21.64], [0.02, 2.02, 21.67], [2.02, 12.53, 21.7], [0.0, 4.18, 7.4], [2.09, 6.27, 7.29], [8.36, 6.27, 9.24], [2.09, 4.18, 9.24], [2.09, 6.27, 9.33], [8.36, 6.27, 11.37], [2.09, 4.18, 11.37], [8.36, 4.18, 11.34], [2.09, 6.27, 13.38], [0.0, 6.27, 13.48], [2.09, 4.18, 13.48], [0.0, 4.18, 15.46], [2.09, 6.27, 15.46], [-0.0, 6.27, 17.46], [2.09, 4.18, 17.47], [2.08, 6.27, 17.55], [8.35, 6.26, 19.58], [2.09, 4.17, 19.58], [-0.0, 4.18, 19.6], [2.08, 6.29, 21.6], [8.33, 6.37, 21.69], [2.18, 4.19, 21.69], [0.0, 8.36, 7.4], [2.09, 10.45, 7.29], [8.36, 10.45, 9.24], [2.09, 8.36, 9.24], [2.09, 10.45, 9.33], [8.36, 10.45, 11.37], [2.09, 8.36, 11.37], [8.36, 8.36, 11.34], [2.09, 10.45, 13.38], [0.0, 10.45, 13.48], [2.09, 8.36, 13.48], [0.0, 8.36, 15.46], [2.09, 10.45, 15.46], [8.36, 10.46, 17.46], [2.08, 8.36, 17.44], [2.09, 10.46, 17.54], [0.0, 10.45, 19.56], [2.08, 8.37, 19.55], [8.35, 8.36, 19.56], [2.18, 10.42, 21.6], [8.35, 10.41, 21.7], [1.99, 8.37, 21.63], [4.18, 0.0, 7.4], [6.27, 2.09, 7.29], [4.18, 2.09, 9.24], [6.27, 12.54, 9.24], [6.27, 2.09, 9.33], [4.18, 2.09, 11.37], [6.27, 0.0, 11.37], [4.18, 12.54, 11.34], [6.27, 2.09, 13.38], [4.18, 2.09, 13.48], [6.27, 0.0, 13.48], [4.18, 0.0, 15.46], [6.27, 2.09, 15.46], [4.18, 2.09, 17.47], [6.28, 0.0, 17.45], [6.27, 2.09, 17.55], [4.18, 2.09, 19.58], [6.27, 0.01, 19.56], [4.18, 0.0, 19.58], [6.29, 2.1, 21.6], [4.19, 2.18, 21.7], [6.37, 0.0, 21.66], [4.18, 4.18, 7.4], [6.27, 6.27, 7.29], [4.18, 6.27, 9.24], [6.27, 4.18, 9.24], [6.27, 6.27, 9.33], [4.18, 6.27, 11.37], [6.27, 4.18, 11.37], [4.18, 4.18, 11.34], [6.27, 6.27, 13.38], [4.18, 6.27, 13.48], [6.27, 4.18, 13.48], [4.18, 4.18, 15.46], [6.27, 6.27, 15.46], [4.18, 6.26, 17.44], [6.27, 4.18, 17.47], [6.27, 6.27, 17.54], [4.18, 6.28, 19.55], [6.27, 4.18, 19.58], [4.18, 4.18, 19.57], [6.24, 6.28, 21.57], [4.17, 6.2, 21.64], [6.18, 4.21, 21.68], [4.18, 8.36, 7.4], [6.27, 10.45, 7.29], [4.18, 10.45, 9.24], [6.27, 8.36, 9.24], [6.27, 10.45, 9.33], [4.18, 10.45, 11.37], [6.27, 8.36, 11.37], [4.18, 8.36, 11.34], [6.27, 10.45, 13.38], [4.18, 10.45, 13.48], [6.27, 8.36, 13.48], [4.18, 8.36, 15.46], [6.27, 10.45, 15.46], [4.18, 10.46, 17.42], [6.28, 8.36, 17.43], [6.27, 10.46, 17.54], [4.17, 10.45, 19.51], [6.26, 8.36, 19.53], [4.17, 8.36, 19.54], [6.18, 10.46, 21.53], [4.17, 10.44, 21.59], [6.33, 8.37, 21.61], [2.36, 8.73, 35.89], [5.25, 6.5, 35.9], [2.41, 5.53, 34.16], [7.98, 7.61, 34.52], [5.22, 6.56, 32.56], [2.39, 8.66, 32.55], [7.98, 7.61, 30.82], [2.41, 5.53, 30.82], [2.41, 8.66, 29.09], [5.2, 6.57, 29.09], [2.5, 5.41, 27.53], [8.1, 7.76, 27.33], [5.48, 6.91, 25.12], [2.54, 9.8, 24.78], [8.25, 8.36, 23.2], [2.34, 6.65, 24.56], [5.14, 0.37, 35.89], [8.04, 10.68, 35.9], [5.19, 9.71, 34.16], [2.41, 11.79, 34.52], [8.01, 10.74, 32.56], [5.18, 0.3, 32.55], [2.41, 11.8, 30.82], [5.2, 9.71, 30.82], [5.19, 0.3, 29.09], [7.99, 10.75, 29.09], [5.14, 9.6, 27.51], [2.44, 11.86, 27.35], [8.13, 10.72, 25.96], [4.76, 0.39, 25.57], [0.04, 12.48, 23.15], [5.62, 10.2, 24.37], [7.93, 4.55, 35.89], [2.47, 2.32, 35.9], [7.98, 1.35, 34.16], [5.2, 3.43, 34.52], [2.43, 2.38, 32.56], [7.97, 4.48, 32.55], [5.2, 3.43, 30.82], [7.99, 1.34, 30.82], [7.98, 4.48, 29.09], [2.41, 2.38, 29.09], [8.02, 1.35, 27.47], [5.22, 3.5, 27.04], [1.9, 2.32, 25.06], [8.09, 4.97, 25.58], [4.2, 4.2, 23.25], [6.81, 2.41, 24.54]], "largest_force_eV_per_A": 0.078}, "notes_on_the_results": {"warnings": ["The joined cell has rearranged, moving an atom of La in LaPb₃ by 2.6 Å, and another search could end elsewhere."]}, "run_times": ["structure search with the learned potential PET-MAD and D3 (180 atoms): 452 s on 16 vCPUs (AMD EPYC).", "r²SCAN+rVV10 relaxation of a slab in our DFT code, 7 runs (48 to 180 atoms): 51 to 1,330 s each on 16 vCPUs (AMD EPYC, Intel Xeon).", "r²SCAN+rVV10 single point of a slab in our DFT code, 3 runs (180 atoms): 231 to 306 s each on 60 vCPUs (AMD EPYC, Intel Xeon).", "r²SCAN+rVV10 single point of a slab in our DFT code, 4 runs (48 to 132 atoms): 91 to 219 s each on 16 vCPUs (AMD EPYC)."]}